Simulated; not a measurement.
{"material": "amorphous SiO₂/largely crystalline HfO₂ with an oxide layer of 50% Lu and 50% Y", "family": "dipole layers between amorphous silica and largely crystalline hafnia", "design": {"dopant": "Lu", "codopant": "Y", "share": 50}, "added_cations_1e14_per_cm2": {"Lu": 3.63, "Y": 3.63}, "method": "Learned potentials made this structure. NEP89 quenched the two films, and PET-MAD relaxed them, and then, with every mass set to 25 u, melted the middle of the stack at 5000 K, held it at 3200 K for 4.5 ps, cooled it to 1400 K in 9 ps and then to 100 K, and relaxed it. r²SCAN at 500 eV (PAW, Γ point, dipole correction) then relaxed it for up to 12 steps, towards 0.12 eV/Å. Atoms tagged 0 stayed where the potentials put them, and those tagged 2 moved as one body. The undoped stacks' and crystalline oxides' values were calculated beforehand in the DFT code, with the same PAW files. A threshold shift is the vacuum step of a blank, which is the same stack with a layer of HfO₂, less this stack's.", "check_against_measurements": "This method missed its check: for six elements, differences between mean shifts were 0.32 V off, where 0.25 was allowed and predicting no change gives 0.44. That supports a large change's direction, and not its size. The other quantities are unchecked. No measured shift was compared for Lu. Measured with Y alone, in other stacks: −0.14 V for 0.1 nm of its oxide, and −0.22 V for 0.7 nm (Zheng et al., IEEE Transactions on Electron Devices, 2022).", "limits": "There is no silicon channel, gate metal or fixed charge, and the layer was put at the interface by hand. The potentials have no explicit long-range electrostatics. PET-MAD's energies favour large dipoles more than r²SCAN's do, so it probably exaggerates differences between layers. The slab's free faces can set its gap. The melt's height is fixed by an assumed volume for each oxide, which the added thickness mostly repeats.", "note": "This is one small glass. Its step scatters from glass to glass by 0.6 to 1.2 V, depending on the layer, so only the mean of many is a prediction. A state's shares are as the DFT code divides it among the atoms, and another division would give other shares.", "zero_of_the_shifts": "The blank only adds HfO₂ to HfO₂, which should shift nothing, yet its vacuum step lies 0.26 ± 0.05 V from that of the stack with no layer, for an unknown cause. So the zero of these shifts is unsure by about that much, and those from the blank were mostly more negative than the measured ones.", "threshold_shift_of_all_cells_V": {"mean": -0.373, "standard_error": 0.077, "cells": 128, "mean_from_the_stack_with_no_layer": -0.108}, "r2SCAN": {"vacuum_step_hafnia_less_silica_eV": -0.259, "slab_gap_eV": 4.049, "highest_filled_state_shares": {"O": 0.95, "Si": 0.0, "Hf": 0.05, "Lu": 0.0, "Y": 0.0}, "lowest_empty_state_shares": {"O": 0.62, "Si": 0.12, "Hf": 0.16, "Lu": 0.07, "Y": 0.04}, "threshold_shift_V": -1.385, "largest_force_left_eV_per_angstrom": 0.098, "dopants": {"Lu": {"effective_coordination_number": 4.72, "oxygen_bond_angstrom": 2.171, "share_of_its_oxygens_on_Si": 0.65, "share_of_its_oxygens_on_Hf": 0.45}, "Y": {"effective_coordination_number": 5.4, "oxygen_bond_angstrom": 2.297, "share_of_its_oxygens_on_Si": 0.11, "share_of_its_oxygens_on_Hf": 0.83}}, "Si_O_Si_bridges": 42, "oxygens_on_one_Si": 12, "O_O_bonds": 0}, "structure_from_the_learned_potentials": {"cell_angstrom": [10.5, 10.5, 29.0], "elements": "O O O O O O Si Si Si O O O Si O Si Si Si Si O O O O O Si O O O Si O O Si O O O Si O O O Si O O Si O O O O O Si Si O Si O O O O O Si O O Si O Si O Si Si Si O O Si O O O O Hf Hf O Hf Hf O O Hf O O O Hf O O O O O O O Hf O Hf O O O O O Hf Hf O O O Hf Hf Hf O Hf O Hf O O O Hf O Hf O O O O O Hf O O O O O Hf O O Hf O Hf O O O Hf O O Hf Hf O O Lu Y Lu O O Lu Y O O O Y O O O Y O Lu O O", "tags": "11001100000011010001100001110101101101101100000100001011100001010101011112222112122221212122212121222122211211112112121221211112221211111111221211111111111111111111", "positions_angstrom": [[1.321, 4.598, 10.233], [3.774, 4.992, 10.464], [2.245, 6.961, 5.959], [9.739, 0.756, 5.173], [2.594, 2.336, 11.191], [6.91, 9.988, 10.3], [4.377, 3.445, 6.741], [8.325, 4.834, 6.521], [2.793, 5.748, 6.888], [3.972, 4.904, 6.108], [1.731, 2.239, 8.811], [9.006, 8.667, 5.5], [4.005, 1.558, 11.397], [1.561, 10.052, 11.922], [6.05, 4.673, 8.749], [7.6, 9.988, 11.807], [5.438, 9.182, 6.577], [8.047, 7.608, 6.298], [8.058, 1.578, 6.944], [5.161, 2.634, 11.886], [4.064, 7.276, 10.94], [2.16, 9.079, 7.71], [0.265, 2.458, 6.749], [9.608, 6.411, 8.532], [4.755, 3.789, 8.301], [6.65, 3.994, 10.097], [3.79, 0.668, 12.769], [0.204, 9.319, 11.426], [3.973, 8.956, 5.902], [10.189, 4.917, 12.47], [6.451, 1.424, 6.821], [7.624, 3.69, 12.468], [2.847, 5.912, 12.983], [10.213, 9.863, 7.38], [10.324, 4.688, 10.901], [10.334, 2.908, 10.782], [1.187, 9.284, 5.302], [5.692, 6.203, 9.119], [3.621, 1.274, 16.859], [9.506, 5.06, 7.634], [9.472, 5.776, 10.043], [3.977, 5.854, 11.88], [5.422, 9.258, 8.22], [1.712, 4.614, 7.36], [3.032, 2.526, 6.627], [6.487, 8.022, 6.171], [5.645, 2.652, 6.109], [4.146, 6.349, 9.58], [9.346, 2.083, 6.083], [3.34, 6.514, 8.2], [2.411, 8.58, 6.174], [6.914, 4.845, 7.368], [7.251, 0.948, 12.442], [8.411, 7.38, 7.906], [0.394, 9.411, 9.823], [7.249, 8.787, 12.776], [1.472, 2.963, 10.233], [0.404, 7.352, 8.303], [8.251, 6.157, 5.584], [1.647, 2.975, 7.382], [6.047, 0.08, 6.018], [2.351, 10.432, 13.286], [5.942, 1.275, 8.354], [6.228, 3.935, 11.68], [10.173, 9.781, 5.759], [5.704, 10.466, 9.307], [8.738, 3.546, 5.6], [4.468, 0.537, 10.241], [0.667, 8.96, 8.324], [5.45, 5.225, 12.334], [0.094, 7.903, 12.131], [3.444, 8.262, 18.588], [1.89, 10.199, 20.233], [2.098, 4.634, 22.295], [9.095, 4.628, 22.301], [0.346, 0.493, 22.003], [0.351, 7.218, 23.396], [2.057, 4.108, 17.793], [1.298, 7.914, 17.06], [7.349, 5.743, 22.016], [9.43, 4.008, 18.621], [7.349, 0.494, 22.01], [5.6, 6.074, 23.827], [0.33, 3.214, 21.812], [3.847, 1.965, 23.396], [3.775, 5.38, 17.77], [2.096, 0.825, 23.813], [7.363, 8.644, 18.382], [5.594, 3.262, 23.78], [6.821, 0.169, 15.18], [2.106, 8.518, 23.759], [3.865, 8.467, 21.808], [0.342, 1.966, 23.395], [9.31, 10.247, 11.697], [3.856, 7.22, 23.396], [6.812, 2.936, 15.001], [9.102, 8.515, 23.773], [1.528, 3.373, 16.041], [2.102, 6.078, 23.819], [2.089, 3.264, 23.762], [5.601, 9.88, 22.292], [0.268, 1.089, 19.842], [9.098, 0.82, 23.821], [3.85, 0.494, 22.001], [5.606, 8.516, 23.771], [7.942, 1.639, 16.099], [7.347, 1.162, 19.89], [5.6, 4.629, 22.304], [5.268, 8.045, 16.457], [3.759, 6.272, 19.653], [7.622, 0.7, 17.91], [10.012, 6.832, 16.915], [5.592, 0.819, 23.819], [8.246, 5.886, 17.823], [5.796, 10.167, 20.148], [7.345, 1.966, 23.403], [2.629, 4.387, 19.89], [9.097, 9.879, 22.294], [0.425, 5.256, 17.914], [9.104, 6.072, 23.825], [3.855, 3.215, 21.815], [4.443, 10.474, 17.396], [3.853, 5.742, 22.011], [4.279, 3.072, 19.817], [5.974, 2.357, 19.238], [5.267, 4.724, 20.184], [8.654, 3.402, 16.863], [9.088, 3.263, 23.779], [7.343, 3.213, 21.818], [2.099, 9.884, 22.288], [8.972, 5.046, 20.235], [0.347, 5.74, 22.01], [5.408, 9.039, 18.531], [3.4, 2.405, 18.052], [1.388, 8.49, 19.179], [9.057, 10.302, 20.165], [5.66, 7.051, 19.211], [4.241, 1.881, 15.539], [0.678, 1.678, 15.572], [0.713, 2.76, 18.693], [0.345, 8.465, 21.81], [7.353, 7.22, 23.402], [9.037, 9.662, 17.801], [7.355, 8.464, 21.813], [1.967, 6.918, 20.163], [5.627, 1.502, 14.059], [7.06, 8.413, 14.932], [3.09, 8.894, 16.353], [10.145, 6.001, 15.084], [0.362, 10.333, 18.353], [0.839, 6.443, 13.386], [5.997, 6.037, 17.095], [9.457, 2.404, 14.45], [8.906, 8.404, 16.19], [9.633, 0.533, 16.237], [7.957, 6.995, 19.816], [2.191, 0.541, 16.484], [7.006, 6.166, 15.195], [1.378, 1.098, 13.847], [8.343, 4.539, 14.66], [9.004, 2.299, 19.714], [9.065, 2.03, 12.454], [2.714, 9.225, 14.267], [9.866, 7.914, 18.817]]}, "structure_after_r2SCAN": {"cell_angstrom": [10.5, 10.5, 29.0], "elements": "O O O O O O Si Si Si O O O Si O Si Si Si Si O O O O O Si O O O Si O O Si O O O Si O O O Si O O Si O O O O O Si Si O Si O O O O O Si O O Si O Si O Si Si Si O O Si O O O O Hf Hf O Hf Hf O O Hf O O O Hf O O O O O O O Hf O Hf O O O O O Hf Hf O O O Hf Hf Hf O Hf O Hf O O O Hf O Hf O O O O O Hf O O O O O Hf O O Hf O Hf O O O Hf O O Hf Hf O O Lu Y Lu O O Lu Y O O O Y O O O Y O Lu O O", "tags": "11001100000011010001100001110101101101101100000100001011100001010101011112222112122221212122212121222122211211112112121221211112221211111111221211111111111111111111", "positions_angstrom": [[1.368, 4.66, 10.153], [3.809, 5.036, 10.474], [2.245, 6.961, 5.959], [9.739, 0.756, 5.173], [2.664, 2.429, 11.153], [6.946, 10.03, 10.276], [4.377, 3.445, 6.741], [8.325, 4.834, 6.521], [2.793, 5.748, 6.888], [3.972, 4.904, 6.108], [1.731, 2.239, 8.811], [9.006, 8.667, 5.5], [4.055, 1.631, 11.395], [1.567, 10.223, 11.868], [6.05, 4.673, 8.749], [7.638, 10.103, 11.782], [5.438, 9.182, 6.577], [8.047, 7.608, 6.298], [8.058, 1.578, 6.944], [5.218, 2.716, 11.863], [4.108, 7.331, 10.908], [2.16, 9.079, 7.71], [0.265, 2.458, 6.749], [9.608, 6.411, 8.532], [4.755, 3.789, 8.301], [6.691, 4.007, 10.065], [3.8, 0.787, 12.784], [0.23, 9.438, 11.407], [3.973, 8.956, 5.902], [10.353, 5.084, 12.46], [6.451, 1.424, 6.821], [7.715, 3.82, 12.401], [2.939, 5.999, 12.988], [10.213, 9.863, 7.38], [10.413, 4.784, 10.907], [10.4, 3.006, 10.82], [1.187, 9.284, 5.302], [5.7, 6.209, 9.091], [3.66, 1.59, 16.804], [9.506, 5.06, 7.634], [9.492, 5.809, 10.047], [4.044, 5.925, 11.87], [5.422, 9.258, 8.22], [1.712, 4.614, 7.36], [3.032, 2.526, 6.627], [6.487, 8.022, 6.171], [5.645, 2.652, 6.109], [4.166, 6.38, 9.57], [9.346, 2.083, 6.083], [3.34, 6.514, 8.2], [2.411, 8.58, 6.174], [6.914, 4.845, 7.368], [7.29, 1.069, 12.393], [8.411, 7.38, 7.906], [0.412, 9.448, 9.805], [7.299, 8.925, 12.776], [1.514, 3.022, 10.217], [0.404, 7.352, 8.303], [8.251, 6.157, 5.584], [1.647, 2.975, 7.382], [6.047, 0.08, 6.018], [2.321, 10.606, 13.256], [5.942, 1.275, 8.354], [6.298, 4.006, 11.652], [10.173, 9.781, 5.759], [5.713, 10.476, 9.312], [8.738, 3.546, 5.6], [4.504, 0.57, 10.265], [0.667, 8.96, 8.324], [5.525, 5.303, 12.29], [0.138, 8.035, 12.133], [3.461, 8.607, 18.537], [1.948, 10.559, 20.165], [2.153, 5.023, 22.221], [9.15, 5.017, 22.227], [0.402, 0.882, 21.929], [0.407, 7.607, 23.322], [2.09, 4.424, 17.722], [1.323, 8.208, 17.02], [7.404, 6.132, 21.942], [9.463, 4.356, 18.566], [7.404, 0.883, 21.936], [5.656, 6.463, 23.753], [0.386, 3.604, 21.738], [3.903, 2.354, 23.322], [3.807, 5.711, 17.706], [2.152, 1.214, 23.739], [7.384, 8.972, 18.301], [5.65, 3.651, 23.706], [6.891, 0.438, 15.168], [2.162, 8.907, 23.685], [3.92, 8.856, 21.734], [0.398, 2.355, 23.321], [9.342, 10.36, 11.653], [3.911, 7.609, 23.321], [6.853, 3.191, 14.909], [9.157, 8.904, 23.699], [1.578, 3.671, 15.96], [2.157, 6.467, 23.745], [2.145, 3.654, 23.688], [5.657, 10.269, 22.217], [0.312, 1.43, 19.772], [9.153, 1.209, 23.747], [3.906, 0.883, 21.927], [5.661, 8.905, 23.697], [8.003, 1.952, 16.066], [7.397, 1.538, 19.836], [5.656, 5.018, 22.23], [5.28, 8.349, 16.408], [3.778, 6.626, 19.596], [7.669, 1.04, 17.872], [10.032, 7.147, 16.882], [5.648, 1.208, 23.745], [8.275, 6.211, 17.78], [5.848, 10.537, 20.079], [7.401, 2.355, 23.329], [2.675, 4.734, 19.81], [9.152, 10.268, 22.22], [0.467, 5.574, 17.845], [9.16, 6.461, 23.751], [3.911, 3.604, 21.741], [4.496, 10.804, 17.34], [3.908, 6.131, 21.937], [4.331, 3.443, 19.749], [6.028, 2.731, 19.182], [5.317, 5.093, 20.104], [8.668, 3.744, 16.793], [9.144, 3.652, 23.705], [7.399, 3.602, 21.744], [2.155, 10.273, 22.214], [9.04, 5.417, 20.166], [0.403, 6.13, 21.936], [5.443, 9.389, 18.494], [3.449, 2.731, 17.982], [1.414, 8.828, 19.153], [9.097, 10.655, 20.092], [5.681, 7.41, 19.166], [4.262, 2.178, 15.467], [0.737, 1.967, 15.519], [0.758, 3.088, 18.61], [0.401, 8.854, 21.736], [7.409, 7.609, 23.328], [9.077, 9.988, 17.765], [7.41, 8.853, 21.739], [1.99, 7.252, 20.124], [5.674, 1.719, 14.044], [7.098, 8.682, 14.944], [3.113, 9.183, 16.335], [10.153, 6.268, 15.06], [0.407, 10.662, 18.301], [0.945, 6.636, 13.428], [5.999, 6.346, 17.067], [9.502, 2.676, 14.433], [8.962, 8.729, 16.146], [9.688, 0.852, 16.214], [7.979, 7.337, 19.765], [2.238, 0.836, 16.424], [7.033, 6.439, 15.178], [1.354, 1.299, 13.778], [8.364, 4.82, 14.626], [9.058, 2.658, 19.657], [9.116, 2.148, 12.48], [2.599, 9.378, 14.237], [9.892, 8.244, 18.766]]}, "run_times": ["melt and quench of 2 cells with the learned potential PET-MAD, 64 runs (164 atoms): 2,047 to 5,212 s each on 4 vCPUs (AMD EPYC, Intel Xeon).", "r²SCAN relaxation, 128 runs (164 atoms): 135 to 1,045 s each on 16 vCPUs (AMD EPYC, Intel Xeon).", "HSE06 single point, 4 runs (164 atoms): 810 to 1,024 s each on 16 vCPUs (Intel Xeon)."]}